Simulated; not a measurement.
{"formula": "YRuGe", "space_group": "Pnma", "property": "Bader charges", "method": {"name": "r²SCAN, with Bader's analysis of the density", "program": "our DFT code", "known_error": "In our tests on over 100 crystals, our DFT code's and VASP's mean charges of an element differed by 0.01 e in the median, and by about 0.3 e at most, in perchlorates, where our DFT code's match a calculation with all the electrons."}, "notes": ["A Bader charge is not an oxidation state: in a salt it's usually smaller, and in an alloy it also counts how the atoms share the space.", "Our own script averages the atoms' charges, and gives any maximum of the density on a bond between two like atoms of a non-metal or metalloid to those atoms.", "Electrons between the atoms, as in an electride, count as an atom's unless the density has a maximum there."], "caution": "The crystal's structure or ground state is in some doubt; see the notes after the results.", "values": {"mean_charges_e": {"Y": 1.63, "Ru": -1.05, "Ge": -0.58}, "mean_basin_volumes_Å3": {"Y": 15.1, "Ru": 21.6, "Ge": 19.2}}, "structure": {"cell": {"a": 7.042, "b": 4.408, "c": 7.205}, "sites": [["Y", "4c", 0.0143, 0.25, 0.1917], ["Ru", "4c", 0.3462, 0.25, 0.9357], ["Ge", "4c", 0.2009, 0.25, 0.606]], "relaxed_in": "r²SCAN", "starting_structure": "a calculated one from the Open Quantum Materials Database"}, "ground_state": {"method": "r²SCAN", "program": "our DFT code", "energy_above_hull_meV_per_atom": 47, "magnetic_order": "none"}, "notes_on_the_results": {"notes": ["The remaining notes are on the crystal's structure and ground state.", "The crystal lies 47 meV per atom above another structure of this formula, one from OQMD in space group I4/mmm."]}, "run_times": {"this_property": ["Our DFT code, r²SCAN single point with Bader charges (12 atoms, 400 k-points): 13 s on 16 vCPUs (AMD EPYC)."]}}